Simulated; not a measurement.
{"formula": "C18H28N2O2", "space_group": "P-1", "property": "electric field gradients and quadrupole couplings", "method": {"name": "r²SCAN+rVV10", "program": "dft", "known_error": "In our tests on 74 crystals, 83 quadrupole couplings of various elements lay typically 10% from the measured ones, and within 25% four times in five, though small ones can be far off."}, "notes": ["The gradients are for atoms at rest. Vzz is the tensor's principal value of largest size. A coupling is the size of eQVzz/h, for the isotope's tabulated quadrupole moment Q (Stone, IAEA, INDC(NDS)-0833, 2021). A site's number counts its element's sites in the structure's order.", "Our tests had no ²H, and no ¹⁴N in a molecule. Where water or a CH₃, NH₃ or NH₄ group turns, a measured coupling is an average, and can be far smaller.", "The remaining notes are on the crystal's structure and ground state.", "In a crystal of molecules, the gap in r²SCAN+rVV10 was typically 35 to 45% narrower than by G₀W₀ in our tests."], "caution": "Some of these results are doubtful; see the notes after them.", "structure": {"cell": {"a": 6.072, "b": 8.109, "c": 8.548, "alpha": 70.68, "beta": 81.69, "gamma": 80.09}, "sites": [["C", "2i", -0.0029, 0.1992, 0.1028], ["C", "2i", 0.0392, 0.1687, 0.2819], ["C", "2i", 0.2156, 0.1691, 0.9972], ["C", "2i", 0.24, 0.2461, 0.4658], ["C", "2i", 0.333, 0.5549, 0.3902], ["C", "2i", 0.3824, 0.2821, 0.0124], ["C", "2i", 0.3776, 0.376, 0.4819], ["C", "2i", 0.4153, 0.2459, 0.1938], ["C", "2i", 0.4548, 0.6761, 0.4098], ["H", "2i", 0.0831, 0.6653, 0.9502], ["H", "2i", 0.1162, 0.7999, 0.6449], ["H", "2i", 0.1009, 0.0279, 0.3401], ["H", "2i", 0.1205, 0.888, 0.8986], ["H", "2i", 0.0751, 0.2597, 0.5352], ["H", "2i", 0.1408, 0.5049, 0.2607], ["H", "2i", 0.1836, 0.1992, 0.8674], ["H", "2i", 0.2866, 0.0295, 0.0419], ["H", "2i", 0.3214, 0.1102, 0.5213], ["H", "2i", 0.3187, 0.4219, 0.9582], ["H", "2i", 0.419, 0.8138, 0.3365], ["H", "2i", 0.4917, 0.1074, 0.2468], ["H", "2i", 0.4696, 0.6707, 0.7932], ["H", "2i", 0.4553, 0.7409, 0.0561], ["O", "2i", 0.1723, 0.6129, 0.2812], ["N", "2i", 0.2025, 0.2779, 0.2916]], "relaxed_in": "r²SCAN+rVV10", "starting_structure": "a measured one from the Crystallography Open Database"}, "values": {"sites": {"C1": {"Vzz_1e21_V_per_m2": 0.43, "asymmetry": 0.97}, "C2": {"Vzz_1e21_V_per_m2": 2.34, "asymmetry": 0.17}, "C3": {"Vzz_1e21_V_per_m2": -0.52, "asymmetry": 0.15}, "C4": {"Vzz_1e21_V_per_m2": 2.2, "asymmetry": 0.56}, "C5": {"Vzz_1e21_V_per_m2": -3.01, "asymmetry": 0.29}, "C6": {"Vzz_1e21_V_per_m2": -0.61, "asymmetry": 0.66}, "C7": {"Vzz_1e21_V_per_m2": 1.72, "asymmetry": 0.51}, "C8": {"Vzz_1e21_V_per_m2": 2.3, "asymmetry": 0.26}, "C9": {"Vzz_1e21_V_per_m2": 1.81, "asymmetry": 0.34}, "H1": {"Vzz_1e21_V_per_m2": 2.74, "asymmetry": 0.03, "isotope": "2H", "quadrupole_coupling_size_MHz": 0.189, "highest_NQR_line_MHz": 0.143}, "H2": {"Vzz_1e21_V_per_m2": 2.67, "asymmetry": 0.05, "isotope": "2H", "quadrupole_coupling_size_MHz": 0.184, "highest_NQR_line_MHz": 0.141}, "H3": {"Vzz_1e21_V_per_m2": 2.55, "asymmetry": 0.05, "isotope": "2H", "quadrupole_coupling_size_MHz": 0.176, "highest_NQR_line_MHz": 0.134}, "H4": {"Vzz_1e21_V_per_m2": 2.78, "asymmetry": 0.02, "isotope": "2H", "quadrupole_coupling_size_MHz": 0.192, "highest_NQR_line_MHz": 0.145}, "H5": {"Vzz_1e21_V_per_m2": 2.6, "asymmetry": 0.05, "isotope": "2H", "quadrupole_coupling_size_MHz": 0.18, "highest_NQR_line_MHz": 0.137}, "H6": {"Vzz_1e21_V_per_m2": 2.63, "asymmetry": 0.19, "isotope": "2H", "quadrupole_coupling_size_MHz": 0.182, "highest_NQR_line_MHz": 0.145}, "H7": {"Vzz_1e21_V_per_m2": 2.74, "asymmetry": 0.01, "isotope": "2H", "quadrupole_coupling_size_MHz": 0.189, "highest_NQR_line_MHz": 0.142}, "H8": {"Vzz_1e21_V_per_m2": 2.7, "asymmetry": 0.01, "isotope": "2H", "quadrupole_coupling_size_MHz": 0.187, "highest_NQR_line_MHz": 0.14}, "H9": {"Vzz_1e21_V_per_m2": 2.57, "asymmetry": 0.06, "isotope": "2H", "quadrupole_coupling_size_MHz": 0.178, "highest_NQR_line_MHz": 0.136}, "H10": {"Vzz_1e21_V_per_m2": 2.75, "asymmetry": 0.02, "isotope": "2H", "quadrupole_coupling_size_MHz": 0.19, "highest_NQR_line_MHz": 0.143}, "H11": {"Vzz_1e21_V_per_m2": 2.9, "asymmetry": 0.08, "isotope": "2H", "quadrupole_coupling_size_MHz": 0.2, "highest_NQR_line_MHz": 0.154}, "H12": {"Vzz_1e21_V_per_m2": 2.55, "asymmetry": 0.05, "isotope": "2H", "quadrupole_coupling_size_MHz": 0.176, "highest_NQR_line_MHz": 0.134}, "H13": {"Vzz_1e21_V_per_m2": 2.71, "asymmetry": 0.05, "isotope": "2H", "quadrupole_coupling_size_MHz": 0.187, "highest_NQR_line_MHz": 0.143}, "H14": {"Vzz_1e21_V_per_m2": 2.72, "asymmetry": 0.02, "isotope": "2H", "quadrupole_coupling_size_MHz": 0.188, "highest_NQR_line_MHz": 0.142}, "O": {"Vzz_1e21_V_per_m2": 14.5, "asymmetry": 0.77, "isotope": "17O", "quadrupole_coupling_size_MHz": 8.98, "highest_NQR_line_MHz": 2.47}, "N": {"Vzz_1e21_V_per_m2": -9.81, "asymmetry": 0.06, "Vzz_axis": "at 72° to its shortest bond (to C)", "isotope": "14N", "quadrupole_coupling_size_MHz": 4.85, "highest_NQR_line_MHz": 3.71}}}, "ground_state": {"method": "r²SCAN+rVV10", "program": "dft", "energy_above_hull_meV_per_atom": 120, "magnetic_order": "none"}, "notes_on_the_results": {"notes": ["By Löwdin's projections, N's p orbital along the axis of Vzz holds 1.63 electrons, and the two across it 1.14 each on average. These counts move charge from anions to cations, so they compare only between sites with like neighbours, and to about 0.03 electron. In our tests such counts followed large changes of a gradient, but not always those of about 10%.", "Where the asymmetry is near 1, Vzz's sign and axis say little.", "The remaining notes are on the crystal's structure and ground state.", "Its volume ends 8% smaller than in the measured structure from which it began. The calculation leaves out thermal and zero-point expansion."]}, "run_times": {"this_property": ["r²SCAN+rVV10 single point with electric field gradients (50 atoms, 96 k-points): 13 s on 16 vCPUs (AMD EPYC).", "r²SCAN+rVV10 single point (50 atoms, 96 k-points): 22 s on 16 vCPUs (AMD EPYC).", "Together these used 9.3 vCPU-minutes."]}}